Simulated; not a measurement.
{"material": "amorphous SiO₂/largely crystalline HfO₂ with an oxide layer of 75% Ho and 25% Ba", "family": "dipole layers between amorphous silica and largely crystalline hafnia", "design": {"dopant": "Ba", "codopant": "Ho", "share": 75}, "added_cations_1e14_per_cm2": {"Ba": 1.81, "Ho": 5.44}, "method": "Learned potentials made this structure. NEP89 quenched the two films, and PET-MAD relaxed them, and then, with every mass set to 25 u, melted the middle of the stack at 5000 K, held it at 3200 K for 4.5 ps, cooled it to 1400 K in 9 ps and then to 100 K, and relaxed it. r²SCAN in our DFT code at 500 eV (PAW, Γ point, dipole correction) then relaxed it for up to 12 steps, towards 0.12 eV/Å. Atoms tagged 0 stayed where the potentials put them, and those tagged 2 moved as one body. The undoped stacks' and crystalline oxides' values were calculated beforehand in our DFT code, with the same PAW files. A threshold shift is the vacuum step of a blank, which is the same stack with a layer of HfO₂, less this stack's. The learned potential is poor for open 4f shells, so it melted Y in place of Ho, and only the DFT relaxation tells the two apart. There Ho is trivalent, with its 4f electrons held in the core, so their levels are left out of the gap.", "check_against_measurements": "This method missed its check: for six elements, differences between mean shifts were 0.32 V off, where 0.25 was allowed and predicting no change gives 0.44. That supports a large change's direction, and not its size. The other quantities are unchecked. No measured shift was compared for Ba. No measured shift was compared for Ho.", "limits": "There is no silicon channel, gate metal or fixed charge, and the layer was put at the interface by hand. The potentials have no explicit long-range electrostatics. PET-MAD's energies favour large dipoles more than r²SCAN's do, so it probably exaggerates differences between layers. The slab's free faces can set its gap. The melt's height is fixed by an assumed volume for each oxide, which the added thickness mostly repeats.", "note": "This is one small glass. Its step scatters from glass to glass by 0.6 to 1.2 V, depending on the layer, so only the mean of many is a prediction. A state's shares are as our DFT code divides it among the atoms, and another division would give other shares.", "caution": "Some of these results are doubtful; see the notes after them.", "zero_of_the_shifts": "The blank only adds HfO₂ to HfO₂, which should shift nothing, yet its vacuum step lies 0.26 ± 0.05 V from that of the stack with no layer, for an unknown cause. So the zero of these shifts is unsure by about that much, and those from the blank were mostly more negative than the measured ones.", "threshold_shift_of_all_cells_V": {"mean": -0.553, "standard_error": 0.078, "cells": 128, "mean_from_the_stack_with_no_layer": -0.289}, "r2SCAN": {"vacuum_step_hafnia_less_silica_eV": -1.55, "slab_gap_eV": 3.959, "highest_filled_state_shares": {"O": 0.94, "Si": 0.05, "Hf": 0.0, "Ho": 0.0, "Ba": 0.01}, "lowest_empty_state_shares": {"O": 0.4, "Si": 0.0, "Hf": 0.6, "Ho": 0.0, "Ba": 0.0}, "threshold_shift_V": 0.274, "largest_force_left_eV_per_angstrom": 0.192, "dopants": {"Ba": {"effective_coordination_number": 6.56, "oxygen_bond_angstrom": 2.782, "share_of_its_oxygens_on_Si": 0.75, "share_of_its_oxygens_on_Hf": 0.25}, "Ho": {"effective_coordination_number": 5.03, "oxygen_bond_angstrom": 2.239, "share_of_its_oxygens_on_Si": 0.37, "share_of_its_oxygens_on_Hf": 0.59}}, "Si_O_Si_bridges": 42, "oxygens_on_one_Si": 12, "O_O_bonds": 0}, "structure_from_the_learned_potentials": {"cell_angstrom": [10.5, 10.5, 29.0], "elements": "O O O O O O Si O Si Si Si O O O O O Si Si Si O O O O O O Si Si Si O O O Si O O O O Si O O O O Si O O O O Si Si O O Si Si O O Si O O O O O Si Si Si Si O O O Si O O O Si O O Hf O O Hf Hf Hf O O O Hf O O O O Hf O O O Hf O O Hf O O O O Hf O Hf O O Hf O O O O O O Hf Hf Hf O Hf Hf O O O Hf Hf O Hf O O O Hf O Hf O O O O O O O O Hf Hf O O Hf O Ho O O Ho O O O Ho Ba O O Ba O O Ho Ho Ho O", "tags": "0100011001001011101011011001110111101000011011110111000011000001101010102222111211211221221221212221112212222111221111111222111212112121212222111111111111111111111", "positions_angstrom": [[2.609, 7.785, 8.106], [5.303, 3.782, 12.294], [5.663, 5.964, 8.323], [4.306, 8.141, 6.158], [8.296, 1.01, 5.995], [6.715, 10.142, 10.069], [5.436, 4.555, 13.763], [8.242, 5.737, 7.318], [5.286, 4.387, 8.257], [0.586, 3.425, 14.256], [10.488, 8.053, 6.272], [6.395, 3.799, 7.248], [3.97, 4.411, 14.476], [2.153, 3.563, 5.538], [5.529, 3.94, 9.791], [0.783, 9.904, 9.699], [2.819, 5.554, 14.79], [8.825, 5.439, 5.832], [0.348, 8.334, 9.486], [3.838, 4.085, 7.595], [4.494, 1.179, 9.821], [7.181, 0.092, 12.632], [0.274, 1.742, 5.828], [6.466, 3.785, 14.702], [4.554, 7.174, 11.265], [6.728, 1.001, 6.325], [0.624, 3.317, 6.072], [5.664, 7.393, 12.405], [7.718, 6.607, 9.626], [9.116, 0.699, 10.659], [6.477, 1.127, 7.953], [5.576, 0.339, 9.075], [1.342, 4.823, 14.712], [7.22, 7.679, 11.911], [6.917, 2.044, 10.976], [6.797, 8.0, 7.342], [0.779, 3.663, 9.269], [1.538, 8.068, 5.754], [9.853, 0.628, 8.022], [2.889, 5.972, 6.083], [6.051, 10.086, 5.901], [9.378, 4.555, 11.593], [0.78, 2.046, 9.721], [4.785, 4.361, 5.178], [4.715, 0.907, 13.652], [2.077, 4.452, 9.793], [5.898, 10.277, 13.626], [10.33, 0.711, 9.552], [9.567, 6.902, 5.534], [2.92, 6.635, 13.625], [7.535, 0.567, 11.103], [8.416, 7.225, 10.93], [9.976, 4.324, 5.502], [4.895, 9.647, 8.223], [7.15, 6.618, 8.135], [6.222, 2.207, 5.341], [10.167, 3.899, 12.871], [1.363, 7.499, 10.474], [7.487, 4.775, 5.069], [0.604, 3.731, 7.627], [3.409, 4.463, 6.061], [5.507, 8.925, 6.904], [6.265, 3.812, 5.627], [6.402, 3.533, 11.121], [3.119, 6.185, 16.287], [0.049, 7.833, 7.924], [7.756, 4.329, 11.527], [2.859, 7.511, 6.523], [9.974, 4.194, 10.129], [9.984, 9.557, 5.923], [5.838, 6.11, 13.432], [9.77, 0.587, 6.416], [8.801, 3.616, 21.917], [1.808, 8.867, 21.924], [7.052, 10.28, 22.402], [3.552, 1.221, 23.931], [0.073, 4.734, 20.314], [3.404, 0.8, 18.242], [1.547, 3.126, 19.632], [5.303, 2.368, 23.505], [6.333, 10.258, 15.203], [5.178, 4.57, 18.085], [3.557, 8.912, 23.882], [1.293, 8.648, 16.088], [1.704, 2.302, 13.911], [1.804, 6.145, 22.114], [7.054, 6.471, 23.926], [4.815, 7.298, 18.476], [7.053, 5.03, 22.401], [1.804, 3.617, 21.92], [8.906, 5.118, 18.27], [5.306, 3.614, 21.918], [3.553, 10.28, 22.406], [7.261, 7.743, 19.535], [8.803, 8.864, 21.92], [3.485, 5.722, 18.312], [0.055, 6.471, 23.929], [5.302, 0.893, 22.117], [7.054, 1.222, 23.927], [5.519, 9.853, 18.049], [0.256, 6.037, 18.582], [1.712, 4.555, 18.235], [8.802, 2.368, 23.502], [3.555, 3.662, 23.876], [6.856, 7.104, 16.315], [1.806, 7.616, 23.506], [1.804, 0.894, 22.116], [0.053, 1.222, 23.929], [3.555, 6.469, 23.927], [3.429, 2.215, 19.845], [0.164, 7.143, 16.947], [3.676, 4.811, 20.207], [0.053, 10.281, 22.405], [3.554, 5.03, 22.4], [8.854, 9.034, 19.805], [2.128, 6.969, 19.175], [5.22, 3.372, 19.743], [2.601, 0.548, 14.611], [6.926, 4.835, 20.248], [5.255, 1.9, 18.165], [3.097, 9.059, 15.338], [5.304, 7.617, 23.502], [1.804, 2.367, 23.504], [0.053, 8.913, 23.88], [5.458, 8.742, 19.752], [3.575, 9.803, 20.137], [7.179, 2.365, 19.788], [8.803, 0.892, 22.114], [1.665, 8.825, 19.789], [5.302, 8.865, 21.918], [7.04, 0.846, 18.483], [7.005, 10.134, 20.288], [5.304, 6.142, 22.112], [10.075, 2.471, 19.15], [7.051, 8.913, 23.877], [2.094, 9.54, 17.98], [7.054, 3.664, 23.878], [3.737, 1.13, 16.256], [0.05, 3.664, 23.876], [0.053, 5.032, 22.402], [8.804, 7.617, 23.505], [8.804, 6.144, 22.115], [0.125, 10.08, 20.324], [8.713, 3.754, 19.833], [7.727, 1.788, 16.899], [5.792, 1.998, 15.787], [8.797, 10.249, 18.232], [0.864, 0.083, 15.726], [10.082, 1.486, 17.045], [2.303, 10.221, 12.846], [10.279, 7.64, 19.689], [9.376, 6.19, 11.801], [5.256, 8.493, 16.146], [3.032, 2.011, 11.453], [5.374, 8.718, 13.365], [9.429, 8.334, 10.349], [9.037, 6.234, 15.004], [0.434, 8.057, 14.383], [1.681, 1.759, 18.095], [6.851, 6.067, 18.201], [1.792, 8.178, 12.73], [3.127, 6.478, 9.716], [10.111, 3.008, 15.447]]}, "structure_after_r2SCAN": {"cell_angstrom": [10.5, 10.5, 29.0], "elements": "O O O O O O Si O Si Si Si O O O O O Si Si Si O O O O O O Si Si Si O O O Si O O O O Si O O O O Si O O O O Si Si O O Si Si O O Si O O O O O Si Si Si Si O O O Si O O O Si O O Hf O O Hf Hf Hf O O O Hf O O O O Hf O O O Hf O O Hf O O O O Hf O Hf O O Hf O O O O O O Hf Hf Hf O Hf Hf O O O Hf Hf O Hf O O O Hf O Hf O O O O O O O O Hf Hf O O Hf O Ho O O Ho O O O Ho Ba O O Ba O O Ho Ho Ho O", "tags": "0100011001001011101011011001110111101000011011110111000011000001101010102222111211211221221221212221112212222111221111111222111212112121212222111111111111111111111", "positions_angstrom": [[2.609, 7.785, 8.106], [5.24, 3.976, 12.207], [5.663, 5.964, 8.323], [4.306, 8.141, 6.158], [8.296, 1.01, 5.995], [6.737, 10.229, 10.087], [5.24, 4.845, 13.606], [8.242, 5.737, 7.318], [5.286, 4.387, 8.257], [0.287, 3.575, 13.982], [10.488, 8.053, 6.272], [6.395, 3.799, 7.248], [3.736, 4.61, 14.226], [2.153, 3.563, 5.538], [5.438, 3.872, 9.758], [0.832, 9.964, 9.664], [2.5, 5.72, 14.298], [8.825, 5.439, 5.832], [0.34, 8.415, 9.434], [3.838, 4.085, 7.595], [4.495, 1.195, 9.802], [7.351, 0.124, 12.615], [0.274, 1.742, 5.828], [6.257, 4.186, 14.633], [4.624, 7.42, 10.963], [6.728, 1.001, 6.325], [0.624, 3.317, 6.072], [5.616, 7.648, 12.178], [7.704, 6.72, 9.608], [9.158, 0.792, 10.63], [6.477, 1.127, 7.953], [5.571, 0.345, 9.072], [1.051, 4.981, 14.32], [7.244, 7.827, 11.894], [6.965, 2.142, 11.059], [6.797, 8.0, 7.342], [0.748, 3.717, 9.244], [1.538, 8.068, 5.754], [9.853, 0.628, 8.022], [2.889, 5.972, 6.083], [6.051, 10.086, 5.901], [9.24, 4.688, 11.366], [0.78, 2.119, 9.717], [4.785, 4.361, 5.178], [4.985, 1.304, 13.282], [2.024, 4.515, 9.796], [5.922, 10.499, 13.436], [10.368, 0.77, 9.534], [9.567, 6.902, 5.534], [2.683, 6.635, 13.009], [7.596, 0.658, 11.089], [8.412, 7.392, 10.862], [9.976, 4.324, 5.502], [4.895, 9.647, 8.223], [7.15, 6.618, 8.135], [6.222, 2.207, 5.341], [9.865, 3.934, 12.638], [1.318, 7.55, 10.405], [7.487, 4.775, 5.069], [0.604, 3.731, 7.627], [3.409, 4.463, 6.061], [5.507, 8.925, 6.904], [6.265, 3.812, 5.627], [6.345, 3.598, 11.08], [2.646, 6.515, 15.739], [0.049, 7.833, 7.924], [7.618, 4.557, 11.309], [2.859, 7.511, 6.523], [9.879, 4.29, 9.945], [9.984, 9.557, 5.923], [5.613, 6.385, 13.237], [9.77, 0.587, 6.416], [8.304, 3.647, 21.275], [1.311, 8.898, 21.282], [6.554, 10.312, 21.761], [3.054, 1.252, 23.29], [-0.415, 4.774, 19.671], [2.987, 0.827, 17.722], [1.101, 3.177, 19.009], [4.806, 2.399, 22.863], [6.059, 10.393, 15.058], [4.678, 4.613, 17.448], [3.06, 8.943, 23.241], [0.883, 8.6, 15.567], [1.414, 2.488, 13.604], [1.307, 6.176, 21.473], [6.557, 6.503, 23.285], [4.336, 7.323, 17.925], [6.556, 5.062, 21.759], [1.307, 3.648, 21.278], [8.402, 5.167, 17.658], [4.809, 3.645, 21.276], [3.055, 10.311, 21.764], [6.77, 7.76, 18.912], [8.306, 8.896, 21.279], [3.002, 5.782, 17.721], [-0.443, 6.502, 23.287], [4.804, 0.924, 21.475], [6.556, 1.253, 23.285], [4.954, 9.92, 17.519], [-0.24, 6.044, 17.948], [1.255, 4.596, 17.588], [8.305, 2.4, 22.86], [3.057, 3.694, 23.235], [6.366, 7.298, 15.816], [1.308, 7.647, 22.865], [1.306, 0.926, 21.474], [-0.445, 1.254, 23.288], [3.058, 6.501, 23.286], [2.98, 2.263, 19.265], [-0.344, 7.158, 16.322], [3.175, 4.85, 19.581], [-0.444, 10.313, 21.763], [3.056, 5.062, 21.759], [8.359, 9.046, 19.169], [1.623, 6.997, 18.575], [4.77, 3.428, 19.125], [1.994, 0.688, 14.319], [6.428, 4.859, 19.601], [4.804, 1.966, 17.582], [2.626, 9.103, 14.685], [4.807, 7.648, 22.861], [1.306, 2.399, 22.863], [-0.445, 8.944, 23.238], [4.984, 8.76, 19.163], [3.074, 9.863, 19.55], [6.704, 2.37, 19.207], [8.306, 0.923, 21.473], [1.168, 8.856, 19.17], [4.804, 8.896, 21.276], [6.56, 0.869, 17.862], [6.525, 10.164, 19.657], [4.807, 6.174, 21.47], [9.635, 2.481, 18.608], [6.554, 8.945, 23.235], [1.697, 9.556, 17.381], [6.556, 3.696, 23.237], [3.361, 1.148, 15.711], [-0.447, 3.695, 23.234], [-0.444, 5.063, 21.76], [8.307, 7.648, 22.864], [8.307, 6.175, 21.473], [-0.375, 10.106, 19.678], [8.223, 3.769, 19.182], [7.327, 1.997, 16.444], [5.394, 2.245, 15.326], [8.296, 10.265, 17.599], [0.323, 0.06, 15.264], [9.606, 1.489, 16.576], [2.174, 10.567, 12.483], [9.785, 7.673, 19.021], [9.345, 6.299, 11.657], [4.772, 8.651, 15.624], [3.093, 2.276, 11.355], [5.251, 8.99, 13.09], [9.412, 8.494, 10.276], [8.487, 6.45, 14.416], [0.154, 8.157, 13.798], [1.247, 1.774, 17.512], [6.354, 6.102, 17.556], [1.743, 8.471, 12.452], [3.07, 6.52, 9.73], [9.851, 3.119, 15.179]]}, "notes_on_the_results": {"known_limit": "Where our DFT code holds a lanthanide's 4f shell in the core, it uses pslibrary's PAW files with an added f projector. That projector was set by agreement with VASP, so a repeat in VASP isn't wholly independent. "}, "run_times": ["melt and quench of 2 cells with the learned potential PET-MAD, 64 runs (163 atoms): 2,783 to 5,676 s each on 4 vCPUs (AMD EPYC, Intel Xeon).", "r²SCAN relaxation in our DFT code, 128 runs (163 atoms): 131 to 1,271 s each on 16 vCPUs (AMD EPYC, Intel Xeon).", "HSE06 single point in our DFT code, 4 runs (163 atoms): 660 to 1,453 s each on 16 vCPUs (Intel Xeon)."]}